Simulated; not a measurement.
{"formula": "CaHfTi2O7", "space_group": "P-1", "property": "point defect", "of": {"defect": "Pm on Ca's site", "site": ["Ca", "2i", 0.2527, 0.4995, 0.4998]}, "method": {"name": "HSE06 supercell at one k-point, with the atoms held where r²SCAN left them after a search in PBEsol, and corrected for its size, with the 4f electrons of Pm held in the core, as many as Pm³⁺ has", "program": "VASP 6.6.1, with our DFT code for the band gap and the permittivities, and pydefect 0.10.1 for the correction", "known_error": "This sort of defect wasn't checked systematically, but donors' levels deeper than 0.1 eV were 0.3 eV from measured ones on average, and anion vacancies' 0.5 eV; any level at which the 4f shell of Pm gains or loses an electron is missing, and so is any charge that needs one."}, "notes": ["Charges from +1 to −1 were calculated, in a supercell of 132 atoms whose images lie 12.4 Å apart. There, at one mean-value k-point, away from Γ, VASP relaxed eleven defect structures with PBEsol, and then, with r²SCAN, the best at each charge that the defect held. A relaxation stops, often at its first step in the second functional, once it is predicted to gain under 4 meV more in the first or 8 meV in the second, and that gain is counted. One that runs out of steps may have up to 50 meV left. The size correction (after Kumagai and Oba) uses a static permittivity of 37 to 56 by axis. Of two sites it is on the one that is lowest at a charge of +1, by 0.05 eV in PBEsol. Its other charges were started only there, and on another site its levels may differ.", "Only the nearest neighbours are listed, so longer bonds may be left out.", "In such a compound of Ti, HSE06's gap may be too wide as well as too narrow, and the levels' depths err with it.", "The remaining notes are on the crystal's structure and ground state.", "In a wide-gap oxide of Ti, V, Nb, Ta, Mo or W, the gap in r²SCAN is typically 0 to 15% below the measured edge of absorption, by our tests."], "caution": "Some of these results are doubtful; see the notes after them.", "structure": {"cell": {"a": 7.188, "b": 7.216, "c": 11.335, "alpha": 81.03, "beta": 80.87, "gamma": 60.64}, "sites": [["Ca", "2i", 0.0002, 0.2451, 0.0095], ["Ca", "2i", 0.2527, 0.4995, 0.4998], ["Hf", "2i", 0.2544, 0.9989, 0.4756], ["Hf", "2i", 0.4993, 0.7551, 0.9739], ["Ti", "2i", 0.0838, 0.4774, 0.2531], ["Ti", "2i", 0.1272, 0.8768, 0.2454], ["Ti", "2i", 0.3589, 0.6341, 0.7475], ["Ti", "2i", 0.374, 0.1287, 0.7515], ["O", "2i", 0.0381, 0.882, 0.4178], ["O", "2i", 0.0666, 0.2226, 0.7858], ["O", "2i", 0.0775, 0.838, 0.7825], ["O", "2i", 0.1111, 0.3256, 0.4015], ["O", "2i", 0.1655, 0.3927, 0.1032], ["O", "2i", 0.2111, 0.8764, 0.0706], ["O", "2i", 0.2444, 0.4458, 0.7219], ["O", "2i", 0.2991, 0.5553, 0.2784], ["O", "2i", 0.3397, 0.9248, 0.2933], ["O", "2i", 0.3774, 0.1166, 0.5823], ["O", "2i", 0.3798, 0.705, 0.5734], ["O", "2i", 0.3808, 0.1247, 0.9207], ["O", "2i", 0.3841, 0.5344, 0.9163], ["O", "2i", 0.4438, 0.8353, 0.792]], "relaxed_in": "r²SCAN", "starting_structure": "a guess, made by putting other elements into another crystal's structure, and relaxing or resizing it with learned potentials"}, "values": {"host_band_gap_eV": 4.63, "stable_charges": null, "transition_levels": [{"charges": "+1/0", "above_valence_band_eV": null, "below_conduction_band_eV": null}]}, "ground_state": {"method": "r²SCAN", "program": "our DFT code", "energy_above_hull_meV_per_atom": 0, "magnetic_order": "none"}, "notes_on_the_results": {"notes": ["VASP then ran HSE06 on two of the defect's structures and on the perfect cell, with the atoms held. Those are the states that were stable in r²SCAN or might become so, and the hybrid hasn't tested any other charge. The valence-band top is the perfect cell's highest level, moved by r²SCAN's step from its k-point to the true top, and the gap of 4.6 eV is HSE06's by our DFT code. These values leave out spin–orbit coupling, which hardly changes the ground state's gap.", "The study in r²SCAN has these doubts. An electron traps itself beside it by 0.66 eV, and in the perfect crystal by 0.59 eV, so the defect hardly binds it, and the energy and levels at a charge of 0 aren't counted. The hybrid ran only on its structures, so a level beside a charge of 0 isn't settled here either.", "As the Fermi level rises through the gap, the defect's charge seems to go from +1 to 0. (+1/0) isn't settled, and came out 4.00 eV above the valence-band top and 0.63 eV below the conduction-band bottom. No negative state was found to be stable in the gap (but no starting structure put a second electron into the first one's distortion).", "Counting from the valence-band top, the study from r²SCAN's energies, in the same gap, has (+1/0) at 3.97 eV. That study's energy at a charge of 0 isn't plain r²SCAN's, whose self-interaction tends to spread a carrier. The trapped electron's energy is taken from its orbital, as calculated in the same structure without that carrier. Not all of that study's levels are settled.", "At a charge of +1, it has 8 O at 2.38 to 2.47 Å, where Ca had 8 O at 2.39 to 2.52 Å. At a charge of 0, with one unpaired electron and 92% of the atoms' spin on one Ti, it has 8 O at 2.37 to 2.49 Å, where Ca had 8 O at 2.39 to 2.52 Å.", "At a charge of 0, HSE06 leaves a force of 0.7 eV/Å, net of any in the perfect cell, on an atom, so that state might gain up to some tenths of an eV by relaxing. With self-interaction taken out, the study in r²SCAN traps an electron 0.66 eV from the conduction-band bottom, at a charge of 0. Methods can differ by half an eV or more on such a carrier, even on one structure.", "The 4f electrons of Pm are held in the core, so any band edge, level or trapping that they would bring is left out. At a charge of −1 the extra electrons spread widely from each of the search's usual starting structures that settled in PBEsol, whose conduction band lies too low. So four distorted starting structures were relaxed again at a k-point where that band lies 0.08 eV higher. None gave a settled structure with those electrons localised in the gap. A DX centre isn't ruled out."]}, "run_times": {"this_property": ["Our DFT code, r²SCAN single point (44 atoms, 24 k-points): 7 s on 16 vCPUs (AMD EPYC).", "Our DFT code, HSE06 single point with band energies (44 atoms, 12 k-points, bands at 5 k-points): 4.2 min on 16 vCPUs (AMD EPYC).", "Our DFT code, r²SCAN single point with band energies (44 atoms, 48 k-points, bands at 4 k-points): 13 s on 16 vCPUs (AMD EPYC).", "Our DFT code, r²SCAN DFPT Γ-point phonons, permittivity and Born charges with their ground state (44 atoms, 24 k-points, further k-points of its own for the field's response): 12 min on 16 vCPUs (Intel Xeon).", "pydefect, finite-size charge corrections, 19 runs: 2 to 4 s each on 4 vCPUs, summing to 54 s.", "Its runs, timed or not, include those on the perfect crystal, and the semilocal search for the defect's structures."]}}